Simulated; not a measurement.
{"material": "CuAu(101) on HfO₂(110) (polar orthorhombic hafnia structure)", "family": "metal films on oxides and halides", "design": {"metal": "CuAu(101)", "substrate": "o-HfO2(110)"}, "interface": "CuAu(101) on HfO₂(110) (polar orthorhombic hafnia structure)", "metal_structure": "L1₀", "model": "A clean film on a clean face, at 0 K. It is strained to a common cell with at least six of its atoms to a layer, and never to a smaller one or a multiple of that, even where the two lattices match, so it usually meets the face at many different sites. The work of adhesion is the work to part them, or twice the metal's surface energy if that is less. The contact angle follows from it by the Young–Dupré equation.", "method": "r²SCAN+rVV10 with PAW at 450 eV, in the DFT code. The learned potential PET-MAD searched for the face's reconstruction and the film's placing, and DFT relaxed the lowest that it found, with the ceramic's lower half held and the film's outer layers rigid. There is no dipole correction. Each material's crystal and surface energy, and an insulator's band edges, were calculated once beforehand, and aren't among this design's timed runs.", "check_against_measurements": {"summary": "The work of adhesion was compared with published wetting, mostly read at second hand (Harding 1970, Ogino 1973, Li 1992, Gladkikh 2015, and others). Nearly all is of liquid drops, whose works were divided by 0.78, the median ratio of the liquids' measured tensions to the calculated surface energies. On 46 pairs, changes were 0.73 J/m² off, against 0.84 for predicting none, but changes of substrate alone were no better than predicting none, and Fe, Co and Ni on silica came out about 1 J/m² too low. So the least change is supported only for a change of metal. A single contact angle, fitted to all pairs, does better, at 0.60. Pairs that reacted in the laboratory were left out, though some are allowed here, such as Ti on MgO. The angle was not scored, and the height and the barrier are unchecked. Three pairs that were found later, on Y₂O₃ and BaTiO₃, were missed by 0.4 to 0.6 J/m², and leave those figures nearly as they are. Only 16 of the listed crystals were compared, so the rest are unchecked, as are films of Sb, Bi and compounds.", "properties": {"work of adhesion": {"bar": "missed, with an error in a change of 0.73 J/m² where at most 0.45 was allowed, and 73% of signs right where 80% were needed", "least_change_taken_as_resolved": "0.8 J/m²"}}, "failed": {"a work of adhesion's change between two substrates": "an error in a change of 0.68 J/m², against a bar of 0.45 and 0.60 for predicting no change"}}, "warnings": ["The film is perfectly ordered, and none of its elements is let gather at a face. Its contact angle is only formal."], "work_of_adhesion_J_per_m2": 1.19, "work_to_part_J_per_m2": 1.19, "work_to_part_before_sides_relax_J_per_m2": 1.51, "work_to_part_by_PET_MAD_J_per_m2": 0.74, "given_back_as_sides_relax_J_per_m2": {"film": 0.13, "ceramic": 0.19}, "contact_angle_degrees": 99, "metal_surface_energy_J_per_m2": 1.41, "ceramic_surface_energy_mean_of_both_faces_J_per_m2": 2.02, "first_layer_above_highest_ceramic_atom_angstrom": 2.14, "first_layer_to_nearest_ceramic_atom": {"Au–O": {"least_angstrom": 2.28, "mean_angstrom": 2.79, "film_atoms": 11, "film_atoms_near_the_least": 4, "near_means_within_angstrom": 0.35}, "Au–Hf": {"least_angstrom": 2.84, "mean_angstrom": 3.19, "film_atoms": 11, "film_atoms_near_the_least": 6, "near_means_within_angstrom": 0.35}, "Cu–O": {"least_angstrom": 1.97, "mean_angstrom": 2.58, "film_atoms": 11, "film_atoms_near_the_least": 5, "near_means_within_angstrom": 0.35}, "Cu–Hf": {"least_angstrom": 2.89, "mean_angstrom": 3.12, "film_atoms": 11, "film_atoms_near_the_least": 8, "near_means_within_angstrom": 0.35}}, "in_the_top_angstrom_of_a_cell_of_the_bare_face": "4 O and 2 Hf", "area_angstrom2": 146.3, "film_principal_strains": [0.0443, -0.0135], "angle_as_laid_between_film_shortest_in_plane_bond_and_face_shortest_repeat_degrees": 47.1, "k_mesh": [2, 2, 1], "electron_barrier_with_HSE06_edges_eV": 3.09, "ceramic_HSE06_gap_on_its_mesh_eV": 6.14, "barrier_range_over_the_middle_atoms_eV": 0.34, "barrier_definition": "The bulk's HSE06 conduction edge, lined up on the electrostatic potential at the slab's middle atoms, less the slab's r²SCAN+rVV10 Fermi level. The range is the span of those atoms' line-ups. That span is between single sites of a thin, relaxed slab, and isn't the mean's error. In 173 test designs the innermost atoms alone moved the mean by at most about 0.25 eV.", "bulk_HSE06_and_r2SCAN_edges_seconds_on_16_CPUs": 103, "crystals": ["HfO₂ is indexed in Pca21, with a = 5.230 Å, b = 5.018 Å, c = 5.045 Å, as DFT relaxed it. It started from the Materials Project's entry mp-685097, which PET-MAD relaxed first.", "CuAu is indexed in P4/mmm, with a = 2.845 Å, c = 3.533 Å, as DFT relaxed it. It started from the Crystallography Open Database's entry 9004223, which PET-MAD relaxed first."], "structure_relaxed_by_PET_MAD": {"cell_angstrom": [[-7.248, 10.09, 0.0], [-7.248, -10.09, 0.0], [0.0, 0.0, 29.333]], "elements": ["O", "O", "O", "O", "O", "O", "O", "O", "O", "O", "O", "O", "Hf", "Hf", "Hf", "Hf", "Hf", "Hf", "Hf", "Hf", "O", "O", "O", "O", "O", "O", "O", "O", "Hf", "Hf", "Hf", "Hf", "Hf", "Hf", "Hf", "Hf", "O", "O", "O", "O", "O", "O", "O", "O", "O", "O", "O", "O", "O", "O", "O", "O", "O", "O", "O", "O", "O", "O", "O", "O", "Hf", "Hf", "Hf", "Hf", "Hf", "Hf", "Hf", "Hf", "O", "O", "O", "O", "O", "O", "O", "O", "Hf", "Hf", "Hf", "Hf", "Hf", "Hf", "Hf", "Hf", "O", "O", "O", "O", "O", "O", "O", "O", "O", "O", "O", "O", "O", "O", "O", "O", "O", "O", "O", "O", "O", "O", "O", "O", "Hf", "Hf", "Hf", "Hf", "Hf", "Hf", "Hf", "Hf", "O", "O", "O", "O", "O", "O", "O", "O", "Hf", "Hf", "Hf", "Hf", "Hf", "Hf", "Hf", "Hf", "O", "O", "O", "O", "O", "O", "O", "O", "O", "O", "O", "O", "Cu", "Cu", "Cu", "Cu", "Cu", "Cu", "Cu", "Cu", "Cu", "Cu", "Cu", "Au", "Au", "Au", "Au", "Au", "Au", "Au", "Au", "Au", "Au", "Au", "Cu", "Cu", "Cu", "Cu", "Cu", "Cu", "Cu", "Cu", "Cu", "Cu", "Cu", "Au", "Au", "Au", "Au", "Au", "Au", "Au", "Au", "Au", "Au", "Au", "Cu", "Cu", "Cu", "Cu", "Cu", "Cu", "Cu", "Cu", "Cu", "Cu", "Cu", "Au", "Au", "Au", "Au", "Au", "Au", "Au", "Au", "Au", "Au", "Au", "Cu", "Cu", "Cu", "Cu", "Cu", "Cu", "Cu", "Cu", "Cu", "Cu", "Cu", "Au", "Au", "Au", "Au", "Au", "Au", "Au", "Au", "Au", "Au", "Au"], "positions_angstrom": [[-9.702, -3.844, 5.5], [-2.454, 1.201, 5.5], [-9.702, 1.201, 5.5], [-9.702, 6.246, 5.5], [-6.848, 8.44, 5.515], [-6.848, 3.395, 5.515], [-6.848, -6.695, 5.515], [-6.848, -1.65, 5.515], [-9.609, -1.231, 5.672], [-9.609, -6.276, 5.672], [-9.609, 3.814, 5.672], [-2.361, -1.231, 5.672], [-4.039, 5.052, 5.947], [-4.039, 0.007, 5.947], [-11.287, 0.007, 5.947], [-4.039, -5.038, 5.947], [-7.954, -5.118, 5.973], [-0.706, -0.073, 5.973], [-7.954, -0.073, 5.973], [-7.954, 4.972, 5.973], [-5.944, 5.872, 6.04], [-5.944, 0.827, 6.04], [-13.192, 0.827, 6.04], [-5.944, -4.218, 6.04], [-11.689, -1.812, 6.796], [-4.441, 3.233, 6.796], [-11.689, 3.233, 6.796], [-4.441, -1.812, 6.796], [-9.733, -2.536, 7.228], [-2.484, 2.509, 7.228], [-9.733, 2.509, 7.228], [-2.484, -2.536, 7.228], [-6.286, 7.587, 7.247], [-6.286, 2.542, 7.247], [-6.286, -7.548, 7.247], [-6.286, -2.503, 7.247], [-8.044, -3.778, 7.596], [-8.044, -8.823, 7.596], [-8.044, 1.267, 7.596], [-8.044, 6.312, 7.596], [-10.879, -4.327, 7.706], [-3.631, 0.718, 7.706], [-10.879, 0.718, 7.706], [-3.631, -4.327, 7.706], [-8.005, -1.235, 7.702], [-8.005, -6.28, 7.702], [-8.005, 3.81, 7.702], [-8.005, 8.854, 7.702], [-5.897, 6.3, 9.059], [-5.897, 1.255, 9.059], [-13.146, 1.255, 9.059], [-5.897, -3.79, 9.059], [-10.331, -1.828, 9.101], [-3.083, 3.217, 9.101], [-10.331, 3.217, 9.101], [-3.083, -1.828, 9.101], [-13.059, -1.258, 9.154], [-5.81, 3.787, 9.154], [-5.81, -6.303, 9.154], [-5.81, -1.258, 9.154], [-7.61, -5.029, 9.394], [-0.362, 0.016, 9.394], [-7.61, 0.016, 9.394], [-7.61, 5.06, 9.394], [-4.152, 5.023, 9.566], [-4.152, -0.022, 9.566], [-11.4, -0.022, 9.566], [-4.152, -5.066, 9.566], [-9.432, -4.352, 9.977], [-2.184, 0.693, 9.977], [-9.432, 0.693, 9.977], [-9.432, 5.738, 9.977], [-7.932, -1.805, 10.449], [-7.928, -6.855, 10.441], [-7.925, 3.23, 10.443], [-7.921, 8.276, 10.437], [-5.965, 7.55, 10.832], [-5.985, 2.502, 10.85], [-5.971, -7.581, 10.835], [-5.984, -2.527, 10.849], [-9.743, -2.531, 11.011], [-2.505, 2.522, 10.998], [-9.754, 2.519, 10.994], [-2.503, -2.513, 10.986], [-11.566, -3.797, 11.238], [-4.322, 1.255, 11.238], [-11.558, 1.254, 11.239], [-4.326, -3.782, 11.228], [-7.042, 5.759, 11.287], [-7.038, 0.7, 11.319], [-7.043, -9.373, 11.284], [-7.065, -4.31, 11.292], [-11.434, -1.279, 11.333], [-4.229, 3.766, 11.333], [-11.467, 3.774, 11.313], [-4.216, -1.261, 11.335], [-9.441, -3.783, 12.739], [-2.178, 1.272, 12.712], [-9.37, 1.267, 12.706], [-9.413, 6.319, 12.673], [-6.454, 8.278, 12.706], [-6.518, 3.23, 12.754], [-6.476, -6.84, 12.704], [-6.486, -1.779, 12.744], [-9.284, -1.282, 12.865], [-9.317, -6.322, 12.794], [-9.327, 3.775, 12.773], [-2.058, -1.264, 12.77], [-3.852, 5.008, 13.078], [-3.844, -0.002, 13.085], [-11.075, -0.021, 13.097], [-3.853, -5.046, 13.052], [-7.633, -5.073, 13.125], [-0.362, -0.04, 13.108], [-7.608, -0.013, 13.187], [-7.651, 5.014, 13.102], [-5.664, 5.704, 13.634], [-5.641, 0.73, 13.696], [-12.886, 0.693, 13.625], [-5.663, -4.352, 13.616], [-11.422, -1.77, 14.322], [-4.15, 3.231, 14.262], [-11.419, 3.29, 14.227], [-4.157, -1.754, 14.218], [-9.448, -2.602, 14.518], [-2.166, 2.45, 14.473], [-9.478, 2.47, 14.45], [-2.197, -2.576, 14.427], [-6.071, 7.514, 14.53], [-6.085, 2.534, 14.584], [-6.059, -7.59, 14.522], [-6.035, -2.564, 14.548], [-7.763, -3.753, 14.676], [-7.742, -8.805, 14.633], [-7.778, 1.309, 14.793], [-7.79, 6.332, 14.629], [-10.519, -4.317, 14.944], [-3.108, 0.666, 14.975], [-10.459, 0.738, 14.889], [-3.243, -4.266, 14.867], [-7.644, -1.298, 14.981], [-7.708, -6.357, 14.864], [-7.821, 3.775, 14.938], [-7.699, 8.774, 14.847], [-17.682, 2.723, 17.256], [-20.97, -3.758, 17.285], [-18.368, 5.503, 16.827], [-17.241, 0.074, 16.861], [-21.752, -1.055, 16.992], [-26.343, -1.928, 17.169], [-22.352, 1.628, 17.064], [-27.016, 0.976, 17.216], [-22.801, 4.315, 16.901], [-20.287, -6.524, 17.291], [-23.662, 7.333, 17.312], [-23.013, -5.544, 17.25], [-19.119, -1.891, 17.168], [-23.758, -2.786, 17.379], [-22.394, -8.318, 17.295], [-19.818, 0.844, 17.208], [-24.514, -0.068, 17.187], [-20.224, 3.596, 17.241], [-24.997, 2.725, 17.237], [-21.021, 6.322, 17.26], [-18.394, -4.633, 17.1], [-21.716, 9.114, 17.222], [-23.102, -7.04, 19.43], [-19.086, -3.423, 19.367], [-23.707, -4.335, 19.459], [-15.186, 0.264, 19.429], [-19.802, -0.631, 19.41], [-24.431, -1.43, 19.442], [-20.432, 2.118, 19.435], [-25.036, 1.216, 19.434], [-21.092, 4.872, 19.445], [-25.739, 4.044, 19.387], [-21.779, 7.647, 19.422], [-18.471, 3.989, 19.417], [-21.771, -2.429, 19.413], [-19.076, 6.693, 19.374], [-17.818, 1.192, 19.376], [-22.404, 0.288, 19.324], [-27.054, -0.634, 19.388], [-23.04, 3.031, 19.314], [-20.453, -7.968, 19.47], [-23.687, 5.743, 19.336], [-21.126, -5.207, 19.445], [-17.203, -1.504, 19.375], [-18.62, 2.472, 21.617], [-21.914, -3.948, 21.617], [-19.279, 5.224, 21.617], [-17.961, -0.279, 21.617], [-22.573, -1.196, 21.617], [-19.938, 7.976, 21.617], [-23.232, 1.555, 21.617], [-27.845, 0.638, 21.617], [-23.891, 4.307, 21.617], [-21.256, -6.7, 21.617], [-17.302, -3.031, 21.617], [-23.891, -5.783, 21.617], [-19.938, -2.114, 21.617], [-24.55, -3.031, 21.617], [-15.984, 1.555, 21.617], [-20.597, 0.638, 21.617], [-25.209, -0.279, 21.617], [-21.256, 3.39, 21.617], [-25.868, 2.472, 21.617], [-21.914, 6.142, 21.617], [-19.279, -4.866, 21.617], [-22.574, 8.893, 21.617], [-16.805, 2.833, 23.833], [-20.1, -3.587, 23.833], [-24.712, -4.505, 23.833], [-16.146, 0.082, 23.833], [-20.759, -0.836, 23.833], [-25.371, -1.753, 23.833], [-21.418, 1.916, 23.833], [-26.03, 0.999, 23.833], [-22.077, 4.668, 23.833], [-19.441, -6.339, 23.833], [-22.736, 7.42, 23.833], [-19.441, 3.751, 23.833], [-22.736, -2.67, 23.833], [-20.1, 6.502, 23.833], [-18.782, 0.999, 23.833], [-23.394, 0.082, 23.833], [-20.759, 9.254, 23.833], [-24.053, 2.833, 23.833], [-21.418, -8.174, 23.833], [-24.712, 5.585, 23.833], [-22.077, -5.422, 23.833], [-18.123, -1.753, 23.833]]}, "structure_relaxed_by_DFT": {"cell_angstrom": [[-7.248, 10.09, 0.0], [-7.248, -10.09, 0.0], [0.0, 0.0, 29.333]], "elements": ["O", "O", "O", "O", "O", "O", "O", "O", "O", "O", "O", "O", "Hf", "Hf", "Hf", "Hf", "Hf", "Hf", "Hf", "Hf", "O", "O", "O", "O", "O", "O", "O", "O", "Hf", "Hf", "Hf", "Hf", "Hf", "Hf", "Hf", "Hf", "O", "O", "O", "O", "O", "O", "O", "O", "O", "O", "O", "O", "O", "O", "O", "O", "O", "O", "O", "O", "O", "O", "O", "O", "Hf", "Hf", "Hf", "Hf", "Hf", "Hf", "Hf", "Hf", "O", "O", "O", "O", "O", "O", "O", "O", "Hf", "Hf", "Hf", "Hf", "Hf", "Hf", "Hf", "Hf", "O", "O", "O", "O", "O", "O", "O", "O", "O", "O", "O", "O", "O", "O", "O", "O", "O", "O", "O", "O", "O", "O", "O", "O", "Hf", "Hf", "Hf", "Hf", "Hf", "Hf", "Hf", "Hf", "O", "O", "O", "O", "O", "O", "O", "O", "Hf", "Hf", "Hf", "Hf", "Hf", "Hf", "Hf", "Hf", "O", "O", "O", "O", "O", "O", "O", "O", "O", "O", "O", "O", "Cu", "Cu", "Cu", "Cu", "Cu", "Cu", "Cu", "Cu", "Cu", "Cu", "Cu", "Au", "Au", "Au", "Au", "Au", "Au", "Au", "Au", "Au", "Au", "Au", "Cu", "Cu", "Cu", "Cu", "Cu", "Cu", "Cu", "Cu", "Cu", "Cu", "Cu", "Au", "Au", "Au", "Au", "Au", "Au", "Au", "Au", "Au", "Au", "Au", "Cu", "Cu", "Cu", "Cu", "Cu", "Cu", "Cu", "Cu", "Cu", "Cu", "Cu", "Au", "Au", "Au", "Au", "Au", "Au", "Au", "Au", "Au", "Au", "Au", "Cu", "Cu", "Cu", "Cu", "Cu", "Cu", "Cu", "Cu", "Cu", "Cu", "Cu", "Au", "Au", "Au", "Au", "Au", "Au", "Au", "Au", "Au", "Au", "Au"], "positions_angstrom": [[-9.702, -3.844, 5.5], [-2.454, 1.201, 5.5], [-9.702, 1.201, 5.5], [-9.702, 6.246, 5.5], [-6.848, 8.44, 5.515], [-6.848, 3.395, 5.515], [-6.848, -6.695, 5.515], [-6.848, -1.65, 5.515], [-9.609, -1.231, 5.672], [-9.609, -6.276, 5.672], [-9.609, 3.814, 5.672], [-2.361, -1.231, 5.672], [-4.039, 5.052, 5.947], [-4.039, 0.007, 5.947], [-11.287, 0.007, 5.947], [-4.039, -5.038, 5.947], [-7.954, -5.118, 5.973], [-0.706, -0.073, 5.973], [-7.954, -0.073, 5.973], [-7.954, 4.972, 5.973], [-5.944, 5.872, 6.04], [-5.944, 0.827, 6.04], [-13.192, 0.827, 6.04], [-5.944, -4.218, 6.04], [-11.689, -1.812, 6.796], [-4.441, 3.233, 6.796], [-11.689, 3.233, 6.796], [-4.441, -1.812, 6.796], [-9.733, -2.536, 7.228], [-2.484, 2.509, 7.228], [-9.733, 2.509, 7.228], [-2.484, -2.536, 7.228], [-6.286, 7.587, 7.247], [-6.286, 2.542, 7.247], [-6.286, -7.548, 7.247], [-6.286, -2.503, 7.247], [-8.044, -3.778, 7.596], [-8.044, -8.823, 7.596], [-8.044, 1.267, 7.596], [-8.044, 6.312, 7.596], [-10.879, -4.327, 7.706], [-3.631, 0.718, 7.706], [-10.879, 0.718, 7.706], [-3.631, -4.327, 7.706], [-8.005, -1.235, 7.702], [-8.005, -6.28, 7.702], [-8.005, 3.81, 7.702], [-8.005, 8.854, 7.702], [-5.897, 6.3, 9.059], [-5.897, 1.255, 9.059], [-13.146, 1.255, 9.059], [-5.897, -3.79, 9.059], [-10.331, -1.828, 9.101], [-3.083, 3.217, 9.101], [-10.331, 3.217, 9.101], [-3.083, -1.828, 9.101], [-13.059, -1.258, 9.154], [-5.81, 3.787, 9.154], [-5.81, -6.303, 9.154], [-5.81, -1.258, 9.154], [-7.61, -5.029, 9.394], [-0.362, 0.016, 9.394], [-7.61, 0.016, 9.394], [-7.61, 5.06, 9.394], [-4.152, 5.023, 9.566], [-4.152, -0.022, 9.566], [-11.4, -0.022, 9.566], [-4.152, -5.066, 9.566], [-9.432, -4.352, 9.977], [-2.184, 0.693, 9.977], [-9.432, 0.693, 9.977], [-9.432, 5.738, 9.977], [-7.93, -1.822, 10.419], [-7.926, -6.87, 10.418], [-7.923, 3.214, 10.416], [-7.92, 8.263, 10.413], [-5.965, 7.553, 10.829], [-5.984, 2.506, 10.847], [-5.968, -7.579, 10.83], [-5.981, -2.522, 10.844], [-9.736, -2.525, 11.007], [-2.5, 2.528, 10.996], [-9.748, 2.522, 10.99], [-2.498, -2.508, 10.983], [-11.571, -3.797, 11.231], [-4.326, 1.256, 11.232], [-11.561, 1.253, 11.235], [-4.33, -3.782, 11.219], [-7.035, 5.752, 11.277], [-7.028, 0.69, 11.308], [-7.028, -9.384, 11.276], [-7.05, -4.32, 11.281], [-11.433, -1.28, 11.327], [-4.228, 3.766, 11.324], [-11.467, 3.772, 11.302], [-4.212, -1.261, 11.326], [-9.437, -3.785, 12.713], [-2.167, 1.272, 12.684], [-9.363, 1.266, 12.687], [-9.417, 6.32, 12.653], [-6.458, 8.282, 12.689], [-6.522, 3.228, 12.73], [-6.475, -6.843, 12.686], [-6.488, -1.773, 12.714], [-9.268, -1.286, 12.834], [-9.302, -6.32, 12.771], [-9.313, 3.774, 12.742], [-2.039, -1.265, 12.747], [-3.851, 5.013, 13.06], [-3.84, 0.007, 13.067], [-11.071, -0.024, 13.079], [-3.851, -5.047, 13.025], [-7.631, -5.068, 13.116], [-0.365, -0.031, 13.099], [-7.611, -0.006, 13.181], [-7.656, 5.022, 13.093], [-5.666, 5.695, 13.628], [-5.637, 0.723, 13.694], [-12.875, 0.687, 13.632], [-5.653, -4.358, 13.612], [-11.415, -1.793, 14.266], [-4.138, 3.203, 14.197], [-11.407, 3.258, 14.147], [-4.153, -1.781, 14.146], [-9.443, -2.598, 14.495], [-2.152, 2.466, 14.46], [-9.475, 2.481, 14.433], [-2.2, -2.562, 14.411], [-6.071, 7.51, 14.507], [-6.063, 2.539, 14.558], [-6.045, -7.588, 14.5], [-6.029, -2.562, 14.515], [-7.758, -3.739, 14.645], [-7.737, -8.785, 14.604], [-7.772, 1.322, 14.788], [-7.796, 6.351, 14.6], [-10.507, -4.335, 14.904], [-3.072, 0.639, 14.921], [-10.41, 0.697, 14.86], [-3.208, -4.298, 14.828], [-7.636, -1.288, 14.95], [-7.689, -6.338, 14.841], [-7.817, 3.785, 14.902], [-7.694, 8.791, 14.84], [-17.629, 2.734, 17.201], [-20.887, -3.762, 17.217], [-18.298, 5.43, 16.772], [-17.22, 0.086, 16.802], [-21.704, -1.064, 16.92], [-26.258, -1.927, 17.063], [-22.313, 1.64, 16.923], [-26.939, 1.018, 17.15], [-22.762, 4.368, 16.838], [-20.185, -6.482, 17.236], [-23.52, 7.369, 17.266], [-22.948, -5.541, 17.162], [-19.072, -1.883, 17.09], [-23.738, -2.79, 17.321], [-22.346, -8.32, 17.21], [-19.788, 0.855, 17.143], [-24.446, -0.051, 17.093], [-20.219, 3.588, 17.185], [-24.928, 2.746, 17.179], [-20.94, 6.321, 17.202], [-18.289, -4.601, 17.008], [-21.58, 9.137, 17.109], [-23.078, -7.03, 19.333], [-19.032, -3.433, 19.282], [-23.636, -4.334, 19.378], [-15.14, 0.253, 19.328], [-19.754, -0.624, 19.327], [-24.377, -1.386, 19.352], [-20.358, 2.132, 19.371], [-24.98, 1.226, 19.352], [-21.027, 4.881, 19.37], [-25.69, 4.065, 19.308], [-21.744, 7.674, 19.326], [-18.429, 4.018, 19.311], [-21.744, -2.414, 19.303], [-19.019, 6.724, 19.276], [-17.784, 1.196, 19.282], [-22.351, 0.31, 19.197], [-27.009, -0.61, 19.268], [-22.981, 3.033, 19.213], [-20.443, -7.954, 19.364], [-23.63, 5.741, 19.223], [-21.096, -5.202, 19.337], [-17.185, -1.502, 19.279], [-18.66, 2.463, 21.488], [-21.954, -3.958, 21.488], [-19.318, 5.215, 21.488], [-18.0, -0.289, 21.488], [-22.613, -1.206, 21.488], [-19.977, 7.966, 21.488], [-23.272, 1.546, 21.488], [-27.884, 0.628, 21.488], [-23.931, 4.297, 21.488], [-21.295, -6.71, 21.488], [-17.342, -3.041, 21.488], [-23.931, -5.792, 21.488], [-19.977, -2.123, 21.488], [-24.59, -3.041, 21.488], [-16.024, 1.546, 21.488], [-20.636, 0.628, 21.488], [-25.249, -0.289, 21.488], [-21.295, 3.38, 21.488], [-25.908, 2.463, 21.488], [-21.954, 6.132, 21.488], [-19.318, -4.875, 21.488], [-22.613, 8.884, 21.488], [-16.845, 2.824, 23.704], [-20.139, -3.597, 23.704], [-24.752, -4.514, 23.704], [-16.186, 0.072, 23.704], [-20.798, -0.845, 23.704], [-25.411, -1.762, 23.704], [-21.457, 1.906, 23.704], [-26.07, 0.989, 23.704], [-22.116, 4.658, 23.704], [-19.48, -6.349, 23.704], [-22.775, 7.41, 23.704], [-19.48, 3.741, 23.704], [-22.775, -2.68, 23.704], [-20.139, 6.493, 23.704], [-18.822, 0.989, 23.704], [-23.434, 0.072, 23.704], [-20.798, 9.244, 23.704], [-24.093, 2.824, 23.704], [-21.457, -8.183, 23.704], [-24.752, 5.576, 23.704], [-22.116, -5.431, 23.704], [-18.163, -1.762, 23.704]]}, "run_times": ["search of a film's placings with PET-MAD (232 atoms): 310 s on 16 vCPUs (AMD EPYC).", "r²SCAN+rVV10 relaxation of a slab, 5 runs (88 to 232 atoms): 127 to 1,350 s each on 16 vCPUs (AMD EPYC, Intel Xeon).", "r²SCAN+rVV10 levels of a slab (232 atoms): 441 s on 16 vCPUs (Intel Xeon)."]}